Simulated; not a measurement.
{"formula": "CaFe2Al3", "space_group": "Cmcm", "property": "Bader charges", "method": {"name": "r²SCAN, with Bader's analysis of the density", "program": "our DFT code", "known_error": "In our tests on over 100 crystals, our DFT code's and VASP's mean charges of an element differed by 0.01 e in the median, and by about 0.3 e at most, in perchlorates, where our DFT code's match a calculation with all the electrons."}, "notes": ["Sites are numbered by element in the order of the structure's list, and are given only where an element's atoms differ by 0.05 e or more.", "A range is over the atoms of one site, which the magnetic order or its distortion makes unlike.", "A Bader charge is not an oxidation state: in a salt it's usually smaller, and in an alloy it also counts how the atoms share the space.", "Our own script averages the atoms' charges, and gives any maximum of the density on a bond between two like atoms of a non-metal or metalloid to those atoms.", "Electrons between the atoms, as in an electride, count as an atom's unless the density has a maximum there.", "The remaining notes are on the crystal's structure and ground state.", "r²SCAN puts the magnetic metals Cr, Fe and Co too low in energy beside many of their compounds, so one that has been made can seem unstable, most of all where that element is among its competing phases.", "r²SCAN can give a metal moments that are too large, or that the real one lacks, and can choose the wrong order."], "caution": "The crystal's structure or ground state is in some doubt; see the notes after the results.", "values": {"mean_charges_e": {"Ca": 1.36, "Fe": -1.74, "Al": 0.71}, "charges_of_unlike_sites_e": {"Al1": 0.82, "Al2": {"from": 0.6, "to": 0.7}}, "mean_basin_volumes_Å3": {"Ca": 15.1, "Fe": 23.0, "Al": 14.8}}, "structure": {"cell": {"a": 9.998, "b": 8.32, "c": 5.063}, "sites": [["Ca", "4c", 0, 0.1595, 0.25], ["Fe", "8e", 0.2876, 0, 0], ["Al", "4c", 0, 0.5483, 0.25], ["Al", "8g", 0.2013, 0.7653, 0.25]], "relaxed_in": "r²SCAN", "starting_structure": "a calculated one from the Alexandria database"}, "ground_state": {"method": "r²SCAN", "program": "our DFT code", "energy_above_hull_meV_per_atom": 77, "magnetic_order": "antiferromagnetic"}, "notes_on_the_results": {"notes": ["The remaining notes are on the crystal's structure and ground state.", "In its magnetic order, a distortion strains the crystal by up to 0.5% and shifts atoms by up to 0.01 Å, which is averaged out in the structure that is given."]}, "run_times": {"this_property": ["Our DFT code, r²SCAN single point with Bader charges (24 atoms, 216 k-points, spin-polarised): 83 s on 16 vCPUs (AMD EPYC)."]}}